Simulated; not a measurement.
{"material": "amorphous La₅₃Zr₄₀Te₇ oxide", "nominal_atomic_percent": {"La": 19.38, "O": 63.44, "Te": 2.56, "Zr": 14.63}, "how_its_cells_were_made": "The learned potential PET-MAD-S 1.6 cooled 6 melts of about 101 atoms (starting temperature 3700 to 4400 K) at 82 to 270 K/ps, with its pressure corrected to DFT's, to 45% of their starting temperature, and then to 300 K in a few ps. VASP, in r²SCAN+rVV10 without spin, then relaxed each glass's atoms and volume at 0 K. Springs kept the hot anions from pairing. So fast a quench leaves more disorder than a real glass has, and the composition may really crystallise or unmix.", "cells": 6, "density": {"method": "The volume that VASP's r²SCAN+rVV10 gave after the learned potential's quench.", "known_error": "It was 4% from the measured density (root mean square) in 45 oxide glasses and dense films.", "g_per_cm3": 5.8}, "thermal_conductivity": {"method": "Calculated by the harmonic theory of Allen and Feldman, in r²SCAN+rVV10 without spin, by our plane-wave PAW DFT code. That relaxed each cell's atoms again at its volume, to 0.003 eV/Å, and found its force constants by perturbation theory, at 500 eV and Γ. They were interpolated to 4×4×4 wavevectors, with the long-ranged forces of the Born charges. A mode's diffusivity sums its couplings to the others by the heat flux, and we gave that sum's delta function a Gaussian's standard deviation of 0.87 to 0.98 meV, which is four spacings of the lower half of the modes. The modes have Bose–Einstein statistics, and the structure is frozen at every temperature. Anharmonicity, the long free paths of sound waves, any electrons' heat and a film's interfaces are left out.", "known_error": "It usually reads low, and it failed its check on films. For about 55 bulk oxide glasses at room temperature, it gave a median 0.8 of the measured value, and 0.65 to 1.1 for eight in ten. About a quarter of those were measured as diffusivities, which we multiplied by our own heat capacities. For 19 oxide and nitride films the median was 0.8 too, but that range was 0.5 to 1.6, and it predicted the changes between one laboratory's films no better than assuming none. In–Zn and In–Ga–Zn oxides read 0.45 to 0.75, and no oxide of Hf or Zr could be checked. Other temperatures are nearly unchecked, and the cold values can be much lower still, as Si₃N₄'s was at 100 K.", "numerical_tests": "In tests on three to fourteen oxide cells each, other k-points, a higher cutoff or HSE06 moved the value at 300 K by under 2%. Twice the atoms moved Al₂O₃'s by 2%, and SiO₂'s by −1 ± 8%. VASP's force constants, with our own sum, agreed within 3% in two cells.", "cautions": ["Some of these results are doubtful; see the notes after them."], "at_300_k_w_per_m_k": 0.743, "its_standard_error_over_the_cells": 0.01, "by_cell_at_300_k_w_per_m_k": {"1": 0.751, "2": 0.762, "3": 0.694, "4": 0.748, "5": 0.737, "6": 0.767}, "thermal_diffusivity_at_300_k_mm2_per_s": 0.34, "by_temperature_w_per_m_k": {"100 K": 0.399, "150 K": 0.538, "200 K": 0.634, "250 K": 0.699, "300 K": 0.743, "400 K": 0.796, "500 K": 0.824, "600 K": 0.84}, "notes_on_the_results": {"cautions": ["In cell 6, the Bragg reflections are near or over our limit for a glass, so there may be some crystalline order.", "In cells 1 and 6, some interpolated modes away from Γ are imaginary, and are left out."]}}, "minimum_thermal_conductivity": {"method": "Cahill and Pohl's formula, for comparison, with the speeds of sound from Voigt's averages of VASP's r²SCAN+rVV10 elastic constants. For those a learned potential proposed how the ions follow a strain.", "known_error": "For about 75 oxides and nitrides, the value at 300 K was a median 1.0 times the measured one, and 0.7 to 1.6 for eight in ten. Such cells' Young's moduli average about a fifth under the measured ones, so the speeds are probably a tenth low.", "longitudinal_and_transverse_speeds_km_per_s": [4.62, 2.39], "at_300_k_w_per_m_k": 0.78, "at_high_temperature_w_per_m_k": 0.85}, "thermodynamics": {"method": "Our harmonic sums over the same r²SCAN+rVV10 modes of our DFT code, at constant volume.", "known_error": "They weren't checked against measurements. They leave out anharmonicity, expansion, the glass transition and the configurational entropy.", "heat_capacity_j_per_g_k": {"100 K": 0.176, "150 K": 0.255, "200 K": 0.311, "250 K": 0.35, "300 K": 0.377, "400 K": 0.41, "500 K": 0.427, "600 K": 0.438}, "vibrational_entropy_at_300_k_j_per_k_and_mole_of_atoms": 23.3, "zero_point_energy_mev_per_atom": 57.4}, "vibrations": {"method": "Our sums over the same harmonic r²SCAN+rVV10 modes and Allen–Feldman diffusivities of our DFT code, with the cells pooled. A participation ratio is 1 where all atoms share a mode's energy equally.", "known_error": "They weren't checked against measurements. In four cells of various glasses, VASP's wavenumbers agreed within about 5 cm⁻¹ (root mean square). So small a cell describes the lowest band poorly, and overstates a localised mode's participation ratio.", "columns": ["per cent of the modes", "their mean diffusivity in mm²/s", "per cent of the conductivity at 300 K", "their mean participation ratio at Γ", "per cent of the infrared intensity at Γ, by the Born charges of every cell"], "by_wavenumber_per_cm": {"0 to 50": [2.7, 0.747, 7.4, 0.21, 0.3], "50 to 100": [9.7, 0.474, 16.4, 0.25, 1.5], "100 to 150": [11.6, 0.384, 15.7, 0.31, 3.3], "150 to 200": [10.1, 0.324, 11.2, 0.39, 6.6], "200 to 250": [9.7, 0.263, 8.4, 0.41, 9.8], "250 to 300": [9.7, 0.285, 8.6, 0.39, 17.6], "300 to 350": [9.0, 0.307, 8.2, 0.37, 16.7], "350 to 400": [7.7, 0.299, 6.4, 0.35, 11.9], "400 to 450": [6.6, 0.291, 5.0, 0.31, 7.7], "450 to 500": [6.1, 0.289, 4.2, 0.29, 8.4], "500 to 550": [5.0, 0.311, 3.4, 0.3, 6.1], "550 to 600": [3.8, 0.323, 2.5, 0.27, 5.0], "600 to 650": [2.4, 0.266, 1.2, 0.22, 1.8], "650 to 700": [2.9, 0.198, 0.9, 0.18, 1.7], "700 to 750": [2.3, 0.096, 0.3, 0.11, 1.0], "750 to 800": [0.7, 0.058, 0.1, 0.06, 0.5]}}, "dielectric_response": {"method": "Perturbation theory in r²SCAN+rVV10 by our DFT code, on a shifted 2×2×2 mesh, with the ions' part from the harmonic modes at Γ. One soft mode can dominate that part in a cell, so these are medians over every cell.", "known_error": "These weren't themselves checked against measurements. In 356 oxide cells both constants were a median 2% above those of a method in VASP, whose static constant erred by about 25% against measured oxides. That one was 1.6 to 1.8 times too high for five of nine films with much La or Zr, and only 0.4 to 0.6 of the four highest measured constants, those of Nb₂O₅, SrTa₂O₆, LaLuO₃ and a bismuth borate.", "electronic_dielectric_constant": 4.34, "static_dielectric_constant": 23.8, "mean_born_charges_e": {"La": 4.16, "O": -2.56, "Te": 3.79, "Zr": 4.91}}, "notes_on_the_results": {"remarks": ["1 of the 6 melts showed Bragg peaks at first, and ended amorphous only when cooled again, faster."]}, "run_times": ["r²SCAN+rVV10 relaxation, perturbation theory with a field and Allen–Feldman sums in our DFT code, 6 runs (96 to 104 atoms): 614 to 894 s each on 16 vCPUs (AMD EPYC)."]}